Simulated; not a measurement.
{"formula": "Tl3CoCl5", "space_group": "I4/mcm", "property": "dielectric response", "method": {"name": "r²SCAN+U+rVV10 (U = 2.3 eV on Co) finite displacements for the vibrations and the Born charges, by forces and Berry phases, and HSE06 perturbation theory for the electronic permittivity, at 0 K, in its magnetic order", "program": "dft", "known_error": "In our tests of this method on magnetic insulators in which HSE06 gave a value, most of them with a U, the electronic permittivity was typically 5% from the measured one (12 crystals, whose mean errors reached 10%), and the static one typically 7% (15, many measured at room temperature, whose mean errors reached 21%)."}, "notes": ["Perturbation theory here doesn't take r²SCAN with spin, so the electronic permittivity is HSE06's, on the same structure.", "The indices and the reflectance, at normal incidence, hold well below the gap and above the vibrations, and the polarisability is by Clausius and Mossotti's relation. A single permittivity is a mean over directions, and the single index and the reflectance follow from the mean electronic permittivity. The principal indices are listed lowest first, and the birefringence is their spread.", "Tensors have x along a and y in the plane of a and b, and a Born tensor is that of the atom at its site's listed position, with a row for each direction of the field. An element's sites are numbered in the structure's order.", "The listed frequencies are harmonic, at Γ and transverse, with each degenerate set given once, and a negative one is imaginary. Stability away from Γ wasn't calculated.", "The values leave out spin–orbit coupling.", "The remaining notes are on the crystal's structure and ground state.", "In our tests on five chlorides and bromides, the gap in r²SCAN with a U was up to 1.5 eV too narrow.", "r²SCAN+U+rVV10 can choose the wrong magnetic order, or give one to a crystal that really has none."], "values": {"static_permittivity": null, "electronic_permittivity": 4.0, "ionic_permittivity": null, "refractive_index": 2.0, "principal_refractive_indices": [1.968, 2.016, 2.016], "birefringence": 0.047, "reflectance_below_the_gap": 0.111, "electronic_polarisability_Å3_per_formula_unit": 29.3, "static_permittivity_tensor": null, "electronic_permittivity_tensor": [[4.06, 0, 0], [0, 4.06, 0], [0, 0, 3.87]], "born_charges_e": [{"site": "Tl1", "mean": 1.89, "tensor": [[1.94, 0, 0], [0, 1.94, 0], [0, 0, 1.78]]}, {"site": "Tl2", "mean": 1.96, "tensor": [[2.08, -0.28, 0], [-0.28, 2.08, 0], [0, 0, 1.73]]}, {"site": "Co", "mean": 2.01, "tensor": [[1.88, 0, 0], [0, 1.88, 0], [0, 0, 2.28]]}, {"site": "Cl1", "mean": -1.82, "tensor": [[-2.13, 0.01, 0], [-0.01, -2.13, 0], [0, 0, -1.2]]}, {"site": "Cl2", "mean": -1.5, "tensor": [[-1.46, -0.17, -0.19], [-0.17, -1.46, -0.19], [-0.23, -0.23, -1.58]]}], "infrared_active_frequencies_cm-1": [-22, 35, 39, 59, 64, 71, 84, 109, 113, 123, 153, 303, 314], "permittivity_that_each_adds": null, "other_optical_frequencies_cm-1": [12, 29, 32, 37, 42, 50, 51, 54, 60, 63, 69, 75, 92, 98, 99, 100, 124, 133, 149, 151, 282, 283, 303, 313], "highest_polar_longitudinal_frequency_cm-1": 335}, "structure": {"cell": {"a": 8.222, "c": 14.502}, "sites": [["Tl", "4a", 0, 0, 0.25], ["Tl", "8h", 0.1559, 0.6559, 0], ["Co", "4b", 0, 0.5, 0.25], ["Cl", "4c", 0, 0, 0], ["Cl", "16l", 0.1548, 0.6548, 0.3453]], "relaxed_in": "r²SCAN+U+rVV10 (U = 2.3 eV on Co)", "starting_structure": "a measured one from the Crystallography Open Database"}, "ground_state": {"method": "r²SCAN+U+rVV10", "program": "dft", "energy_above_hull_meV_per_atom": 3, "magnetic_order": "antiferromagnetic"}, "notes_on_the_results": {"notes": ["The static permittivity is too unsure to count as a result. A vibration at Γ is imaginary, at 22i cm⁻¹, so in r²SCAN+U+rVV10 the crystal would distort, unless zero-point motion or heat holds it. The ions' response holds only at a minimum. Moving the atoms along the vibration at 22i cm⁻¹ would lower the space group to I4cm. From the electrons and the real vibrations alone, the static permittivity would be 18.8 in the plane of a and b and 10.0 along c, with a mean of 15.9. That leaves out a polar vibration that came out imaginary or at zero, so a real crystal's value may be far higher for a field along that vibration's dipole.", "The lowest optical vibration's kinetic energy is 65% Tl and 33% Cl, and the highest one's 56% Cl and 44% Co.", "By site, the lowest vibration's kinetic energy is 60% Tl1 and 29% Cl1.", "The structure's symmetry forbids piezoelectricity.", "For comparison, the crystal was relaxed again and calculated wholly in PBEsol, with a U of 3.32 eV on Co, without dispersion forces. Its volume there is 1.1% smaller. Its gap on the k-mesh is then 2.16 eV. That gives a mean electronic permittivity of 4.61 and no firm static one, with the lowest vibration at 36i cm⁻¹. That relaxation, and any run in PBEsol with phonons or Berry phases, count in this record's times, but not in its values."]}, "run_times": {"this_property": ["r²SCAN+U+rVV10 finite-difference Γ-point phonons with their ground state (18 atoms, 32 k-points, spin-polarised): 5.9 min on 16 vCPUs (AMD EPYC).", "r²SCAN+U+rVV10 single point with Berry-phase polarisation, 14 runs (18 atoms, 4×4×4 k-mesh, spin-polarised): 17 to 57 s each on 16 vCPUs (AMD EPYC), summing to 7.5 min.", "HSE06 single point (18 atoms, 16 k-points, spin-polarised): 3.4 min on 16 vCPUs (AMD EPYC).", "HSE06 DFPT permittivity and Born charges with their ground state (18 atoms, 16 k-points, further k-points of its own for the field's response, spin-polarised): 6.7 min on 32 vCPUs (AMD EPYC).", "PBEsol+U single point, 4 runs (18 atoms, spin-polarised): from 12 s (16 k-points, light settings) to 20 s (3×3×3 k-mesh) on 4 vCPUs (AMD EPYC), summing to 63 s.", "PBEsol+U search for the lowest filling of the orbitals, 2 runs (18 atoms, 9 k-points, spin-polarised, light settings): 11 to 29 s each on 4 vCPUs (AMD EPYC).", "PBEsol+U relaxation, 2 runs (18 atoms, spin-polarised): 13 s (3×3×3 k-mesh, 5 steps) and 15 s (75 k-points, 2 steps) on 16 vCPUs (AMD EPYC).", "PBEsol+U single point with band energies, 6 runs (18 atoms, 75 k-points, spin-polarised): from 15 s (bands at 12 k-points) to 24 s (bands at 38 k-points) on 16 vCPUs (AMD EPYC), summing to 1.8 min.", "PBEsol+U DFPT Γ-point phonons, permittivity and Born charges with their ground state (18 atoms, 32 k-points, further k-points of its own for the field's response, spin-polarised): 2.9 min on 16 vCPUs (AMD EPYC).", "Together these used 9.5 vCPU-hours."]}}